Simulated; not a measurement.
{"formula": "NiGe", "space_group": "P6_3/mmc", "property": "electric field gradients and quadrupole couplings", "method": {"name": "r²SCAN", "program": "our DFT code", "known_error": "In our tests on 74 crystals, 83 quadrupole couplings of various elements lay typically 10% from the measured ones, and within 25% four times in five, though small ones can be far off."}, "notes": ["The gradients are for atoms at rest. Vzz is the tensor's principal value of largest size. A coupling is the size of eQVzz/h, for the isotope's tabulated quadrupole moment Q (Stone, IAEA, INDC(NDS)-0833, 2021).", "The gradient at Ni is less sure than the known error says. In our repeats of gradients over 0.3 × 10²¹ V/m² that passed our other checks, our DFT code's and VASP's sizes differed by over a quarter at 17 of 48 sites of Ni and 12 of 44 of Ir, against 4% of all others."], "caution": "Some of these results are doubtful; see the notes after them.", "structure": {"cell": {"a": 3.609, "c": 4.879}, "sites": [["Ni", "2a", 0, 0, 0], ["Ge", "2c", "1/3", "2/3", 0.25]], "relaxed_in": "r²SCAN", "starting_structure": "a calculated one from the Alexandria database"}, "values": {"sites": {"Ni": {"Vzz_1e21_V_per_m2": -2.58, "asymmetry": 0.0, "isotope": "61Ni", "quadrupole_coupling_size_MHz": 10.1, "highest_NQR_line_MHz": 5.06}, "Ge": {"Vzz_1e21_V_per_m2": 5.13, "asymmetry": 0.0, "Vzz_axis": "along c", "isotope": "73Ge", "quadrupole_coupling_size_MHz": 24.3, "highest_NQR_line_MHz": 4.05}}}, "ground_state": {"method": "r²SCAN", "program": "our DFT code", "energy_above_hull_meV_per_atom": 28, "magnetic_order": "none"}, "notes_on_the_results": {"notes": ["By Löwdin's projections, Ge's p orbital along the axis of Vzz holds 0.91 electrons, and the two across it 0.98 each on average. These counts move charge from anions to cations, so they compare only between sites with like neighbours, and to about 0.03 electron. In our tests an imbalance of under 0.2 electron followed the gradient poorly.", "At Ni, a coarser mesh of k-points may change the gradient by up to a quarter, or by 0.04 × 10²¹ V/m² where it is small.", "The remaining notes are on the crystal's structure and ground state.", "The crystal lies 28 meV per atom above another structure of this formula, a measured one (COD 9008935) in space group Pnma."]}, "run_times": {"this_property": ["Our DFT code, r²SCAN single point with electric field gradients (4 atoms, 22,103 k-points): 10 s on 16 vCPUs (AMD EPYC).", "Our DFT code, r²SCAN single point with electric field gradients (4 atoms, 8,993 k-points): 23 s on 4 vCPUs (AMD EPYC).", "Our DFT code, r²SCAN single point (4 atoms, 4,536 k-points): 16 s on 4 vCPUs (AMD EPYC).", "Together these used 5.3 vCPU-minutes."]}}